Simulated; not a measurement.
{"formula": "LaSiBO5", "space_group": "P3_1", "property": "lattice thermal conductivity", "of": {"temperature_K": 600}, "method": {"name": "the phonons' Boltzmann equation with three-phonon, four-phonon and isotope scattering, and wave-like tunnelling between branches, on forces from r²SCAN", "program": "The DFT code, phono3py 4.13 and FourPhonon 1.3, with our own scripts for the force constants", "known_error": "In our test of r²SCAN near 300 K on 44 crystals that are bonded in three dimensions, it lay typically 13% above single crystals' measured values and 50% above polycrystals', and one in ten was off by a factor of 2."}, "notes": ["The conductivity is a mean over directions, for the perfect lattice as it is at 0 K, whether or not that survives to this temperature.", "The force constants were fitted to the forces in 92 randomly displaced supercells, with Born charges found by perturbation theory with r²SCAN.", "The strongest bonds set the cubic forces' share, which says little of a loosely held atom.", "The carriers' medians are weighted by the heat that each mode carries, and that of the free path needn't be the product of the other two. These medians follow whichever modes still carry the heat, so more scattering can raise them.", "Branches are counted from the lowest at each wavevector.", "The phonons' mesh has 343 wavevectors, and a listed mode's share of the heat is that of all its equivalent wavevectors together. The modes nearest Γ also stand for the longer waves that the mesh misses, so their shares, and those of the lowest frequencies, depend on the mesh.", "Tunnelling between branches is in the conductivity, and is left out of the shares of the heat and of the medians.", "The grains' walls are taken to scatter every phonon. The values by axis within one grain have the bulk crystal's tunnelling.", "An element's sites are numbered in the order in which the structure lists them.", "Wavevectors q are in the reciprocal axes of the conventional cell.", "The remaining notes are on the crystal's structure and ground state.", "The gap in r²SCAN is typically 20 to 30% too narrow, by our tests."], "caution": "The crystal's structure or ground state is in some doubt; see the notes after the results.", "values": {"conductivity_W_per_m_K": 2.4, "conductivity_by_axis_W_per_m_K": {"a": 1.8, "b": 1.8, "c": 3.5}, "isotopically_pure_conductivity_W_per_m_K": 2.4, "conductivity_in_100_nm_grains_W_per_m_K": 2.1, "conductivity_by_axis_within_one_100_nm_grain_W_per_m_K": {"a": 1.5, "b": 1.5, "c": 3.2}, "frequency_below_which_heat_is_carried_in_100_nm_grains_cm-1": {"50%": 74, "90%": 628}, "percent_of_heat_by_the_lowest_three_branches_in_100_nm_grains": 56, "lattice_thermal_diffusivity_mm2_per_s": 0.78, "isochoric_heat_capacity_MJ_per_m3_K": 3.06, "heat_carriers": {"median_free_path_nm": 13, "median_speed_km_per_s": 3.2, "median_lifetime_ps": 3.4, "percent_of_heat_capacity_that_carries_half_the_heat": 0.56}, "frequency_below_which_heat_is_carried_cm-1": {"50%": 64, "90%": 586}, "percent_of_heat_by_frequency_cm-1": {"0 to 100": 66, "100 to 200": 10, "200 to 300": 5, "300 to 400": 2, "400 to 500": 6, "500 to 600": 3, "600 to 700": 4, "700 to 800": 4, "over 800": 2}, "percent_of_heat_by_branch": {"1": 25, "2": 29, "3": 11, "4": 2, "5": 2, "6": 1, "7 to 72": 30}, "modes_that_carry_the_most_heat": [{"branch": 1, "at": "q = (1/7, 0, 0)", "equivalent_wavevectors": 6, "frequency_cm-1": 30, "speed_km_per_s": 3.6, "lifetime_ps": 22, "percent_of_heat": 8.4}, {"branch": 2, "at": "q = (1/7, 0, 0)", "equivalent_wavevectors": 6, "frequency_cm-1": 31, "speed_km_per_s": 3.8, "lifetime_ps": 18, "percent_of_heat": 7.3}, {"branch": 2, "at": "q = (0, 0, 1/7)", "equivalent_wavevectors": 2, "frequency_cm-1": 27, "speed_km_per_s": 3.7, "lifetime_ps": 27, "percent_of_heat": 3.4}, {"branch": 2, "at": "q = (1/7, 0, 1/7)", "equivalent_wavevectors": 6, "frequency_cm-1": 41, "speed_km_per_s": 3.7, "lifetime_ps": 10, "percent_of_heat": 3.3}, {"branch": 1, "at": "q = (0, 0, 1/7)", "equivalent_wavevectors": 2, "frequency_cm-1": 26, "speed_km_per_s": 3.4, "lifetime_ps": 29, "percent_of_heat": 3.1}, {"branch": 3, "at": "q = (1/7, 0, 0)", "equivalent_wavevectors": 6, "frequency_cm-1": 51, "speed_km_per_s": 5.3, "lifetime_ps": 3.7, "percent_of_heat": 3.0}, {"branch": 2, "at": "q = (0, 1/7, 1/7)", "equivalent_wavevectors": 6, "frequency_cm-1": 39, "speed_km_per_s": 3.5, "lifetime_ps": 9.8, "percent_of_heat": 2.8}, {"branch": 3, "at": "q = (1/7, 0, 1/7)", "equivalent_wavevectors": 6, "frequency_cm-1": 73, "speed_km_per_s": 5.4, "lifetime_ps": 3.0, "percent_of_heat": 2.1}], "heat_capacity_weighted_anharmonic_linewidth_percent_of_frequency": 3.3, "cubic_forces_at_classical_thermal_displacements_percent_of_harmonic": 18, "four_phonon_percent_of_heat_carrying_phonons_scattering": 11, "tunnelling_percent_of_conductivity": 29}, "structure": {"cell": {"a": 6.89, "c": 6.738}, "sites": [["La", "3a", -0.0008, 0.4093, 0], ["Si", "3a", -0.002, 0.4135, 0.5016], ["B", "3a", 0.1011, 0.1133, 0.3123], ["O", "3a", -0.0513, 0.9476, 0.4518], ["O", "3a", 0.1348, 0.6068, 0.6611], ["O", "3a", 0.1532, 0.3465, 0.361], ["O", "3a", 0.3324, 0.1414, 0.3137], ["O", "3a", 0.5458, 0.3987, 0.6716]], "relaxed_in": "r²SCAN", "starting_structure": "a measured one from the Crystallography Open Database"}, "ground_state": {"method": "r²SCAN", "program": "dft", "energy_above_hull_meV_per_atom": 0, "magnetic_order": "none"}, "notes_on_the_results": {"notes": ["The conductivity would be 9% higher without four-phonon scattering, and unchanged in the relaxation-time approximation.", "Our own correction for the longest sound waves, which phono3py's mesh samples poorly, gives 12% of the conductivity.", "Tunnelling isn't calculated again for the mean values without four-phonon scattering, with one isotope of each element and in grains, but is held at 0.69 W/(m K).", "By the fitted force constants, the lowest optical mode at Γ is 78 cm⁻¹, with 60% of its kinetic energy on La and 36% on O (30% on O1); and the lowest mode of the waves that double the cell, at A, is 64 cm⁻¹, moving the atoms mostly perpendicular to c, with 63% of its kinetic energy on La and 27% on O.", "A separate calculation of its harmonic spectrum, by frozen waves, found no imaginary mode at its own wavevectors.", "The remaining notes are on the crystal's structure and ground state.", "The crystal's relaxation moved far from the starting structure."]}, "run_times": {"this_property": ["Drawing of randomly displaced supercells: 3 s on 4 vCPUs (AMD EPYC).", "r²SCAN single point, 78 runs: from 10 s (96 atoms, 4 k-points) to 28 s (120 atoms, 4 k-points) on 16 vCPUs (AMD EPYC), summing to 19 min.", "r²SCAN single point, 18 runs: from 14 s (72 atoms, 2 k-points) to 24 s (96 atoms, 2 k-points) on 4 vCPUs (AMD EPYC), summing to 6.2 min.", "r²SCAN DFPT permittivity and Born charges with their ground state (24 atoms, 4×4×4 k-mesh, further k-points of its own for the field's response): 15 s on 16 vCPUs (AMD EPYC).", "phono3py and FourPhonon, phonon Boltzmann transport with three-phonon scattering and randomly sampled four-phonon processes, after a fit of force constants to given forces (24 atoms, 343 three-phonon q-points): 8.4 min on 16 vCPUs (Intel Xeon).", "Together these used 7.8 vCPU-hours."]}}